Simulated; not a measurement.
{"formula": "Gd0.625Ca0.375TiO3", "space_group": "Pnma", "property": "random alloy", "of": {"alloy": "Gd1-xCaxTiO3", "x": 0.375}, "method": {"name": "r²SCAN+U (U = 1.4 eV on Ti) on a special quasirandom cell of 80 atoms, at 0 K and without the entropy of mixing; the gap is HSE06's without spin–orbit coupling, from that cell's highest filled level to its lowest empty one", "program": "The DFT code, and icet 4.0 for the arrangement", "known_error": "In our tests on seven magnetic oxides of Ti or V, HSE06's gap was 0.9 to 2.2 eV wider than the measured one."}, "notes": ["The gap is that of one small arrangement, whose outermost levels may lie on a few atoms, so it can differ in a larger cell.", "HSE06 can hold up the moments of an open d shell, and open a false gap in a compound that is really a metal, or make a real gap far too wide.", "r²SCAN+U can choose the wrong magnetic order for an end member, or give one to a crystal that really has none.", "The distances are means over each shared site's 8 nearest atoms."], "structure": {"cell": {"a": 5.617, "b": 7.672, "c": 5.401}, "sites": [[{"Gd": 0.625, "Ca": 0.375}, "4c", 0.0614, 0.25, 0.4844], ["Ti", "4a", 0, 0, 0], ["O", "4c", 0.4712, 0.25, 0.5997], ["O", "8d", 0.199, 0.5509, 0.6997]], "relaxed_in": "r²SCAN+U", "starting_structure": "one between the relaxed GdTiO3 and CaTiO3, both begun in the structure of GdTiO3, which is a calculated one from the Materials Project"}, "values": {"band_gap_eV": 0.87, "mixing_energy_meV_per_atom": 0.3, "interaction_parameter_eV_per_shared_site": 0.007, "formation_energy_eV_per_atom": -3.513, "net_spin_moment_μB_per_atom": 0.75, "mean_sizes_of_spin_moments_in_atomic_spheres_μB": {"Gd": 6.84, "Ti": 0.43}, "density_g_per_cm3": 5.97, "volume_Å3_per_atom": 11.64, "volume_above_vegards_law_percent": 0.3, "mean_nearest_neighbour_distances_Å": {"Gd–O": 2.46, "Ca–O": 2.52}}, "ground_state": {"method": "r²SCAN+U", "program": "dft", "energy_above_hull_meV_per_atom": 2}, "notes_on_the_results": {"notes": ["The cell's spins were started in the ferrimagnetic order that was found for GdTiO3, with its ions' orbitals filled as in the end members. No other start was tried, so a lower state may exist, and a real alloy's spins may be disordered. The mixing energy is taken from each end member's own lowest state, which for CaTiO3 has no moments.", "Of its spins, 10 of the 10 on Ti ended against the net moment, and none had turned over.", "The structure is the supercell's average, in GdTiO3's symmetry, and the atoms lie up to 0.13 Å from its sites. A learned potential took the relaxation's first steps, and DFT finished it.", "The formation energy is relative to ferromagnetic hcp Gd, fcc Ca, Ti's fitted energy and O₂'s fitted energy."]}, "run_times": {"this_property": ["r²SCAN+U single point, 27 runs (20 atoms, spin-polarised): from 12 s (24 k-points, light settings) to 42 s (180 k-points) on 4 vCPUs, summing to 11 min.", "r²SCAN+U single point, 18 runs (spin-polarised): from 9 s to 32 s (both of those: 20 atoms, 36 k-points, light settings) on 16 vCPUs, summing to 5.0 min.", "r²SCAN+U search for the lowest filling of the orbitals, 2 runs (20 atoms, 18 k-points, spin-polarised, light settings): 18 s to 3.8 min each on 4 vCPUs.", "r²SCAN+U relaxation, 2 runs (20 atoms, spin-polarised): 14 s (36 k-points, 6 steps) and 60 s (90 k-points, 8 steps) on 16 vCPUs.", "r²SCAN+U single point with band energies, 3 runs (20 atoms, 180 k-points, spin-polarised): from 13 s (bands at 10 k-points) to 26 s (bands at 73 k-points) on 16 vCPUs (AMD EPYC), summing to 56 s.", "The learned potential PET-MAD, first guess at the structure, which DFT may not use (20 atoms): 15 s on 4 vCPUs (AMD EPYC).", "r²SCAN+U single point, 3 runs (20 atoms): from 19 s (36 k-points, spin-polarised) to 24 s (200 k-points) on 4 vCPUs (AMD EPYC), summing to 63 s.", "r²SCAN+U single point (80 atoms, 48 k-points, spin-polarised): 8.5 min on 16 vCPUs (AMD EPYC).", "r²SCAN+U relaxation, 2 runs (20 atoms, 36 k-points, 5 steps): 16 to 20 s each on 4 vCPUs (AMD EPYC).", "r²SCAN+U relaxation (80 atoms, 3×3×3 k-mesh, spin-polarised, 3 steps): 6.2 min on 16 vCPUs (AMD EPYC).", "r²SCAN+U single point with band energies, 5 runs: from 12 s (20 atoms, 200 k-points, bands at 36 k-points) to 11 min (80 atoms, 48 k-points, bands at 59 k-points, spin-polarised) on 16 vCPUs (AMD EPYC), summing to 32 min.", "The learned potential PET-OMat, relaxations of the shaken end members, with the choice of their supercell (80 atoms): 54 s on 4 vCPUs (AMD EPYC).", "icet and the learned potential PET-OMat, search for a special quasirandom structure, and its relaxation to start DFT from (80 atoms): 42 s on 4 vCPUs (AMD EPYC).", "r²SCAN+U relaxation, unconverged, 4 runs (80 atoms, 3×3×3 k-mesh, spin-polarised, 6 steps): 9.1 to 17 min each on 16 vCPUs, summing to 53 min.", "r²SCAN+U relaxation, unconverged (80 atoms, 3×3×3 k-mesh, spin-polarised, 6 steps): 86 min on 16 vCPUs (AMD EPYC).", "HSE06 single point with band energies, 2 runs (80 atoms, 8 k-points, bands at 1 k-point, spin-polarised): 4.9 to 6.6 min each on 32 vCPUs (AMD EPYC).", "PBEsol+U single point, 2 runs (80 atoms, 4 k-points, spin-polarised): 26 to 30 s each on 16 vCPUs (AMD EPYC).", "PBEsol+U search for the lowest filling of the orbitals (80 atoms, 4 k-points, spin-polarised, light settings): 12 min on 16 vCPUs (AMD EPYC).", "Together these used 62 vCPU-hours.", "Its runs, timed or not, include those on its pure end members."]}}